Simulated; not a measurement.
{"series": "Wet etching by H₂O₂, as an oxidant, with 3 further water molecules: M(OH)₂ with two M′H₃ groups, one of which leaves", "what_changes": "the elements M and M′", "about": "These values are gathered from the members' own records, and the series may have further members that aren't given here. A pair of members is compared in the methods that have both. The methods disagree on it if two put it in opposite orders, each by more than any stated margin, and it's otherwise too close to tell if one is within that margin. Signs are counted likewise. A percentage is null where the mean size is within the margin. Agreement between methods doesn't show that they're right.", "quantities": [{"quantity": "the free-energy barrier at 25 °C, in kJ/mol, as the largest rise from the separate reactants, their complex or an intermediate", "methods_and_checks": ["Each cluster is a free molecule, whose name gives the bond that breaks after a dash, or as atoms 1 and 2 of its SMILES, and one step's rate isn't a film's etch rate. The functionals' values are def2-TZVPD single points by PySCF 2.15.1, in SMD water unless another continuum is named, on B3LYP-D4's structures, which a learned potential proposed, and with B3LYP-D4's vibrations. Any CCSD(T) is Psi4 1.11's DLPNO, with MP2's correction to the basis limit and ωB97M-V's solvation. The separate reactants are the cluster alone, and the etchant with its waters, each at 1 mol/L but for water, which is pure. Every method's barrier is along the path whose top is the lowest found by ωB97M-V, though it may start from a minimum beside that path, and every method's highest free energy is on that same path, which needn't be the lowest by the other methods. These calculations missed their check against measurements. ωB97M-V's barriers are 13 kJ/mol (17%) off on average for molecules in water, and order 49 of 53 clearly different pairs rightly, but its differences are about as far off as the measured ones are large. Against films' etch rates it's 27 kJ/mol (30%) off for Si, Ge and their compounds, and 44 (54%) too low for metals' oxides. It orders only 24 of 35 clear pairs of films rightly, and wrongly makes nitride faster than silica in dilute HF, and Ge slower than Si in H₂O₂.", "In our oxidations by peroxides, ωB97M-V is on average 14 kJ/mol (about 12% of the barrier) above CCSD(T) at 100 highest saddles whose O–O is over 1.7 Å, by up to 49, but on average level with it at 292 shorter ones. So a barrier with a long O–O is probably too high, and its choice between two mechanisms with unlike O–O lengths is unreliable.", "The products' complex is the lowest oxidised form that was found, which may lie further steps beyond the last saddle."], "members": [{"member": "Si(SiH₃)(OH)₂–SiH₃", "note": "Oxidation in several steps.", "ωB97M-V": 86.6, "PBE0-D3(BJ)": 78.3, "r²SCAN-D4": 63.0, "LC-ωPBE-D3(BJ)": 106.0, "CCSD(T)": 93.3, "ωB97M-V in C-PCM": 88.0}, {"member": "Si(GeH₃)(OH)₂–GeH₃", "note": "Oxidation in several steps.", "ωB97M-V": 99.2, "PBE0-D3(BJ)": 82.2, "r²SCAN-D4": 53.8, "LC-ωPBE-D3(BJ)": 121.7, "CCSD(T)": 97.4, "ωB97M-V in C-PCM": 99.9}, {"member": "Ge(SiH₃)(OH)₂–SiH₃", "note": "Oxidation in several steps.", "ωB97M-V": 84.9, "PBE0-D3(BJ)": 79.8, "r²SCAN-D4": 68.3, "LC-ωPBE-D3(BJ)": 110.6, "CCSD(T)": 98.0, "ωB97M-V in C-PCM": 86.0}], "agreement": {"margin": 4.0, "all methods": {"on_each_member's_sign": {"agree": 3, "disagree": 0}, "on_each_pair's_order": {"agree": 0, "disagree": 2, "too_close_to_tell": 1}}, "PBE0-D3(BJ) against ωB97M-V": {"on_each_member's_sign": {"agree": 3, "disagree": 0}, "on_each_pair's_order": {"agree": 0, "disagree": 0, "too_close_to_tell": 3}, "mean_difference": -10.1, "mean_absolute_difference_as_percent_of_the_mean_size": 11.2, "mean_absolute_difference_in_changes_between_members_as_percent_of_their_mean_size": 83.2}, "r²SCAN-D4 against ωB97M-V": {"on_each_member's_sign": {"agree": 3, "disagree": 0}, "on_each_pair's_order": {"agree": 0, "disagree": 2, "too_close_to_tell": 1}, "mean_difference": -28.5, "mean_absolute_difference_as_percent_of_the_mean_size": 31.6, "mean_absolute_difference_in_changes_between_members_as_percent_of_their_mean_size": 201.4}, "LC-ωPBE-D3(BJ) against ωB97M-V": {"on_each_member's_sign": {"agree": 3, "disagree": 0}, "on_each_pair's_order": {"agree": 2, "disagree": 0, "too_close_to_tell": 1}, "mean_difference": 22.5, "mean_absolute_difference_as_percent_of_the_mean_size": 25.0, "mean_absolute_difference_in_changes_between_members_as_percent_of_their_mean_size": 44.1}, "CCSD(T) against ωB97M-V": {"on_each_member's_sign": {"agree": 3, "disagree": 0}, "on_each_pair's_order": {"agree": 1, "disagree": 0, "too_close_to_tell": 2}, "mean_difference": 6.0, "mean_absolute_difference_as_percent_of_the_mean_size": 8.0, "mean_absolute_difference_in_changes_between_members_as_percent_of_their_mean_size": 104.2}, "ωB97M-V in C-PCM against ωB97M-V": {"on_each_member's_sign": {"agree": 3, "disagree": 0}, "on_each_pair's_order": {"agree": 2, "disagree": 0, "too_close_to_tell": 1}, "mean_difference": 1.07, "mean_absolute_difference_as_percent_of_the_mean_size": 1.2, "mean_absolute_difference_in_changes_between_members_as_percent_of_their_mean_size": 4.9}}}, {"quantity": "the path's highest free energy above the separate reactants at 25 °C, in kJ/mol", "methods_and_checks": ["Each cluster is a free molecule, whose name gives the bond that breaks after a dash, or as atoms 1 and 2 of its SMILES, and one step's rate isn't a film's etch rate. The functionals' values are def2-TZVPD single points by PySCF 2.15.1, in SMD water unless another continuum is named, on B3LYP-D4's structures, which a learned potential proposed, and with B3LYP-D4's vibrations. Any CCSD(T) is Psi4 1.11's DLPNO, with MP2's correction to the basis limit and ωB97M-V's solvation. The separate reactants are the cluster alone, and the etchant with its waters, each at 1 mol/L but for water, which is pure. Every method's barrier is along the path whose top is the lowest found by ωB97M-V, though it may start from a minimum beside that path, and every method's highest free energy is on that same path, which needn't be the lowest by the other methods. These calculations missed their check against measurements. ωB97M-V's barriers are 13 kJ/mol (17%) off on average for molecules in water, and order 49 of 53 clearly different pairs rightly, but its differences are about as far off as the measured ones are large. Against films' etch rates it's 27 kJ/mol (30%) off for Si, Ge and their compounds, and 44 (54%) too low for metals' oxides. It orders only 24 of 35 clear pairs of films rightly, and wrongly makes nitride faster than silica in dilute HF, and Ge slower than Si in H₂O₂.", "In our oxidations by peroxides, ωB97M-V is on average 14 kJ/mol (about 12% of the barrier) above CCSD(T) at 100 highest saddles whose O–O is over 1.7 Å, by up to 49, but on average level with it at 292 shorter ones. So a barrier with a long O–O is probably too high, and its choice between two mechanisms with unlike O–O lengths is unreliable.", "The products' complex is the lowest oxidised form that was found, which may lie further steps beyond the last saddle."], "members": [{"member": "Si(SiH₃)(OH)₂–SiH₃", "ωB97M-V": 86.6, "PBE0-D3(BJ)": 78.3, "r²SCAN-D4": 63.0, "LC-ωPBE-D3(BJ)": 106.0, "CCSD(T)": 93.3, "ωB97M-V in C-PCM": 88.0}, {"member": "Si(GeH₃)(OH)₂–GeH₃", "ωB97M-V": 99.2, "PBE0-D3(BJ)": 82.2, "r²SCAN-D4": 53.8, "LC-ωPBE-D3(BJ)": 121.7, "CCSD(T)": 97.4, "ωB97M-V in C-PCM": 99.9}, {"member": "Ge(SiH₃)(OH)₂–SiH₃", "ωB97M-V": 84.9, "PBE0-D3(BJ)": 79.8, "r²SCAN-D4": 68.3, "LC-ωPBE-D3(BJ)": 110.6, "CCSD(T)": 98.0, "ωB97M-V in C-PCM": 86.0}], "agreement": {"margin": 4.0, "all methods": {"on_each_member's_sign": {"agree": 3, "disagree": 0}, "on_each_pair's_order": {"agree": 0, "disagree": 2, "too_close_to_tell": 1}}, "PBE0-D3(BJ) against ωB97M-V": {"on_each_member's_sign": {"agree": 3, "disagree": 0}, "on_each_pair's_order": {"agree": 0, "disagree": 0, "too_close_to_tell": 3}, "mean_difference": -10.1, "mean_absolute_difference_as_percent_of_the_mean_size": 11.2, "mean_absolute_difference_in_changes_between_members_as_percent_of_their_mean_size": 83.2}, "r²SCAN-D4 against ωB97M-V": {"on_each_member's_sign": {"agree": 3, "disagree": 0}, "on_each_pair's_order": {"agree": 0, "disagree": 2, "too_close_to_tell": 1}, "mean_difference": -28.5, "mean_absolute_difference_as_percent_of_the_mean_size": 31.6, "mean_absolute_difference_in_changes_between_members_as_percent_of_their_mean_size": 201.4}, "LC-ωPBE-D3(BJ) against ωB97M-V": {"on_each_member's_sign": {"agree": 3, "disagree": 0}, "on_each_pair's_order": {"agree": 2, "disagree": 0, "too_close_to_tell": 1}, "mean_difference": 22.5, "mean_absolute_difference_as_percent_of_the_mean_size": 25.0, "mean_absolute_difference_in_changes_between_members_as_percent_of_their_mean_size": 44.1}, "CCSD(T) against ωB97M-V": {"on_each_member's_sign": {"agree": 3, "disagree": 0}, "on_each_pair's_order": {"agree": 1, "disagree": 0, "too_close_to_tell": 2}, "mean_difference": 6.0, "mean_absolute_difference_as_percent_of_the_mean_size": 8.0, "mean_absolute_difference_in_changes_between_members_as_percent_of_their_mean_size": 104.2}, "ωB97M-V in C-PCM against ωB97M-V": {"on_each_member's_sign": {"agree": 3, "disagree": 0}, "on_each_pair's_order": {"agree": 2, "disagree": 0, "too_close_to_tell": 1}, "mean_difference": 1.07, "mean_absolute_difference_as_percent_of_the_mean_size": 1.2, "mean_absolute_difference_in_changes_between_members_as_percent_of_their_mean_size": 4.9}}}, {"quantity": "the free energy of the whole reaction with the neutral reagent, between separate molecules with no explicit water at 25 °C, in kJ/mol", "methods_and_checks": ["Each cluster is a free molecule, whose name gives the bond that breaks after a dash, or as atoms 1 and 2 of its SMILES, and one step's rate isn't a film's etch rate. The functionals' values are def2-TZVPD single points by PySCF 2.15.1, in SMD water unless another continuum is named, on B3LYP-D4's structures, which a learned potential proposed, and with B3LYP-D4's vibrations. Any CCSD(T) is Psi4 1.11's DLPNO, with MP2's correction to the basis limit and ωB97M-V's solvation. The separate reactants are the cluster alone, and the etchant with its waters, each at 1 mol/L but for water, which is pure.", "Against eight measured equilibria, ωB97M-V's net reactions are 28 kJ/mol (109%) too favourable for the four in which HF replaces a borate's OH, and 6 (47%) off on average for the rest."], "members": [{"member": "Si(SiH₃)(OH)₂–SiH₃", "ωB97M-V": -546.1, "PBE0-D3(BJ)": -519.1, "r²SCAN-D4": -534.9, "LC-ωPBE-D3(BJ)": -534.3, "CCSD(T)": -556.0, "ωB97M-V in C-PCM": -548.6}, {"member": "Si(GeH₃)(OH)₂–GeH₃", "ωB97M-V": -470.1, "PBE0-D3(BJ)": -449.2, "r²SCAN-D4": -461.9, "LC-ωPBE-D3(BJ)": -463.4, "CCSD(T)": -476.9, "ωB97M-V in C-PCM": -467.3}, {"member": "Ge(SiH₃)(OH)₂–SiH₃", "ωB97M-V": -456.6, "PBE0-D3(BJ)": -434.8, "r²SCAN-D4": -448.8, "LC-ωPBE-D3(BJ)": -449.6, "CCSD(T)": -465.3, "ωB97M-V in C-PCM": -457.1}], "agreement": {"margin": 4.0, "all methods": {"on_each_member's_sign": {"agree": 3, "disagree": 0}, "on_each_pair's_order": {"agree": 3, "disagree": 0}}, "PBE0-D3(BJ) against ωB97M-V": {"on_each_member's_sign": {"agree": 3, "disagree": 0}, "on_each_pair's_order": {"agree": 3, "disagree": 0}, "mean_difference": 23.2, "mean_absolute_difference_as_percent_of_the_mean_size": 4.7, "mean_absolute_difference_in_changes_between_members_as_percent_of_their_mean_size": 6.8}, "r²SCAN-D4 against ωB97M-V": {"on_each_member's_sign": {"agree": 3, "disagree": 0}, "on_each_pair's_order": {"agree": 3, "disagree": 0}, "mean_difference": 9.07, "mean_absolute_difference_as_percent_of_the_mean_size": 1.8, "mean_absolute_difference_in_changes_between_members_as_percent_of_their_mean_size": 3.8}, "LC-ωPBE-D3(BJ) against ωB97M-V": {"on_each_member's_sign": {"agree": 3, "disagree": 0}, "on_each_pair's_order": {"agree": 3, "disagree": 0}, "mean_difference": 8.5, "mean_absolute_difference_as_percent_of_the_mean_size": 1.7, "mean_absolute_difference_in_changes_between_members_as_percent_of_their_mean_size": 5.7}, "CCSD(T) against ωB97M-V": {"on_each_member's_sign": {"agree": 3, "disagree": 0}, "on_each_pair's_order": {"agree": 3, "disagree": 0}, "mean_difference": -8.47, "mean_absolute_difference_as_percent_of_the_mean_size": 1.7, "mean_absolute_difference_in_changes_between_members_as_percent_of_their_mean_size": 3.5}, "ωB97M-V in C-PCM against ωB97M-V": {"on_each_member's_sign": {"agree": 3, "disagree": 0}, "on_each_pair's_order": {"agree": 3, "disagree": 0}, "mean_difference": -0.0667, "mean_absolute_difference_as_percent_of_the_mean_size": 0.4, "mean_absolute_difference_in_changes_between_members_as_percent_of_their_mean_size": 5.9}}}]}